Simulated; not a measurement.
{"formula": "GdPdBi", "space_group": "F-43m", "property": "the elastic constants, and the bulk, shear and Young's moduli", "method": {"name": "small strains, starting from the crystal as relaxed in rev-vdW-DF2", "program": "VASP 6.6.1", "run_in": "rev-vdW-DF2", "as_run": ["VASP strained the relaxed crystal, in rev-vdW-DF2."], "in_general": "The cell is strained slightly along each independent direction, its atoms are relaxed, and the elastic constants are read from the stresses, in the ground state's own method and magnetic order. The moduli are Hill's means for a dense polycrystal at 0 K. They say how a perfect crystal gives at first, and nothing of when it yields or breaks. Our DFT code, VASP or ABINIT gives the forces and stresses, and our own scripts fit the constants to them. Outside our DFT code they also relax the atoms, and they correct VASP's stress for its cutoff."}, "notes": ["VASP strained the relaxed crystal, in rev-vdW-DF2."], "structure": {"cell": {"a": 6.726}, "sites": [["Gd", "4a", 0, 0, 0], ["Pd", "4c", 0.25, 0.25, 0.25], ["Bi", "4b", 0.5, 0.5, 0.5]], "relaxed_in": "rev-vdW-DF2", "starting_structure": "a calculated one from the Materials Project"}, "values": {"bulk_modulus_in_GPa": 80, "shear_modulus_in_GPa": 36, "Young's_modulus_in_GPa": 95}, "notes_on_the_results": {"notes": ["Elastic constants in GPa (atoms relaxed under strains of about 2%, averaged over magnetic domains): C₁₁ = 129, C₁₂ = 55.7, C₄₄ = 36.3.", "A polycrystal, by Hill's mean: bulk modulus 80.3 GPa, shear modulus 36.5 GPa, Young's modulus 95.1 GPa, Poisson's ratio 0.30."]}, "run_times": {"this_calculation": ["The learned potential PET-OMat, finite-difference Hessian to precondition DFT's relaxation, 5 runs (6 atoms): 11 to 12 s each on 4 vCPUs (AMD EPYC), summing to 59 s.", "VASP, rev-vdW-DF2 relaxation in a fixed cell for the elastic constants, 5 runs (6 atoms, 14×14×14 k-mesh, spin-polarised): from 26 min (2 steps) to 2.9 h (3 steps) on 16 vCPUs, summing to 11 h.", "Together these used 180 vCPU-hours."]}}